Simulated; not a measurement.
{"formula": "Y3Ir8B6", "space_group": "Fmmm", "property": "optical response and colour of a metal", "method": {"name": "r²SCAN", "program": "dft", "known_error": "In our tests on 21 metals, its reflectance near 633 nm missed the measured one by 4 percentage points in the median, but by 19 to 28 in copper, TiN and AuAl₂, and in an earlier test by 38 in VN."}, "notes": ["The spectrum is that of independent particles, without local fields or spin–orbit coupling. The free electrons' damping isn't calculated, but taken as 0.1 eV. The transitions between bands are smeared by 0.1 eV, and their lifetimes, which would smooth peaks and dips, are left out.", "A reflectance is a flat surface's at normal incidence, and the colour is that of its mirror reflection in daylight. They and ε are means over polarisations. The film is free-standing and has that mean ε, and the sunlight is AM1.5G. The sphere is far smaller than the wavelength, and a value for a range is a mean over photon energy.", "The lowest plasmon is taken as the first energy at which ε₁ rises through zero with an ε₂ under 2, or under 5 if that zero is sharp. The strongest peak of energy loss can lie far higher. Over 8 eV ε₁ often grazes zero, so the plasmon can be many eV wide, and another zero could have counted. Its energy hasn't been tested against measurement."], "values": {"unscreened_plasma_energy_of_free_electrons_eV": 2.56, "least_unscreened_plasma_energy_over_polarisations_eV": 1.52, "polarisation_of_plasmon_and_onset": "along b", "lowest_plasmon_eV": 18.3, "interband_onset_eV": null, "reflectance_percent": {"450 nm": 46, "550 nm": 48, "633 nm": 54, "650 nm": 54}, "permittivity_at_633_nm": {"ε1": 6.3, "ε2": 25}, "interband_ε2": {"0.5 eV": 13, "0.75 eV": 26, "1 eV": 24, "1.25 eV": 24, "1.5 eV": 24, "2 eV": 24, "3 eV": 15, "5 eV": 9.5}, "colour_CIELAB": {"L*": 76, "a*": 3, "b*": 3, "C*": 4}, "sunlight_absorbed_by_an_opaque_piece_percent": 49, "daylight_through_a_10_nm_film_percent": 23, "width_of_hyperbolic_range_eV": 0.18, "absorption_of_a_small_sphere_in_water_um2_per_um3": {"400 to 700 nm": 13, "700 to 1350 nm": 3.7}, "mean_interband_ε2_from_800_to_2500_nm": 23}, "structure": {"cell": {"a": 5.501, "b": 9.675, "c": 17.329}, "sites": [["Y", "4a", 0, 0, 0], ["Y", "8i", 0, 0, 0.179], ["Ir", "8f", 0.25, 0.25, 0.25], ["Ir", "8i", 0, 0, 0.4138], ["Ir", "16j", 0.25, 0.25, 0.0858], ["B", "8h", 0, 0.3301, 0], ["B", "16m", 0, 0.1518, 0.3255]], "relaxed_in": "r²SCAN", "starting_structure": "a guess, made by putting other elements into another crystal's structure, and relaxing or resizing it with learned potentials"}, "ground_state": {"method": "r²SCAN", "program": "dft", "energy_above_hull_meV_per_atom": 0, "magnetic_order": "none"}, "notes_on_the_results": {"notes": ["The free electrons' plasma energy is 2.56 eV (2.5 along a, 3.3 along b and 1.5 along c). The plasmon is given for light polarised along b, where the crystal conducts best. That polarisation's ε₁ first rises through zero at 0.59 eV, but with an ε₂ of 13 that is too damped to count as a plasmon. The lowest zero that is sharp, or has little loss, is the plasmon at 18.30 eV.", "Up to 8 eV, the mean ε₂ of the transitions between bands has a local peak of 26 at 1.4 eV. For light polarised along b, the ε₂ of the transitions between bands is already over 1 at 0.3 eV, the lowest energy that is looked at, so no onset is given. A clear window, in which it stays under 1 just above the plasmon, is looked for only where the plasmon lies under 5 eV.", "The absorption of a small sphere of it in water has no strong, clear peak between 0.5 and 5 eV, but rises to 41 μm² per μm³ by 5 eV. The sphere's plasmon needs ε₁ near −3.5 and a small ε₂.", "From 0.3 eV, the lowest energy that is looked at, to 0.48 eV the crystal is hyperbolic: ε₁ is negative for one polarisation and positive for another, and in both larger in size than ε₂. The loss matters least at 0.30 eV, where ε is −29 + 42i along a, −73 + 54i along b and 27 + 19i along c. Its upper end is set by the negative ε₁, and just beyond it ε is −19 + 19i along b."]}, "run_times": {"this_property": ["r²SCAN single point with independent-particle optics (17 atoms, 320 k-points, 160-point k-mesh for the optics, 222 bands, k·p interpolation between the k-points): 75 s on 16 vCPUs (AMD EPYC)."]}}